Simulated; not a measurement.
{"formula": "CoMnCr2Se6", "space_group": "R3", "property": "orbital make-up of the electronic states", "method": {"name": "r²SCAN, with Löwdin's projections of the states", "program": "our DFT code", "known_error": "In our tests on 61 crystals, our DFT code and VASP agreed within 0.05 eV on a centre and 1 point on a share nine times in ten, but another choice of orbitals often changes a share by 10 to 60% of itself, and typically moves a centre by 0.1 eV, or by 0.3 for an early metal's d and 0.7 for a metal's p."}, "notes": ["Our DFT code projects the states on free atoms' orbitals, made orthogonal by Löwdin's method, and our own script averages over energy, so counts and shares are approximate.", "A shell's centre is the mean energy of the middle 80% of its filled states, over all its element's atoms, and its marks are the means around their 10% and 90% points. Its count includes its share of the bonds, so a formally empty shell has one too.", "Energies are from the Fermi level, and states are counted down to −12 eV, or −17 for Cr 3d and Se 4p. A shell may have gaps between its marks, so its centre is a mean and needn't be a level. Weight in a distant band can pull a mark far out, and the centre too.", "Densities of states are of both spins, and are converged to about 5%, except beside narrow peaks and in dips. Those at the Fermi level are averaged over about 0.1 eV, so beside a steep edge they take in its tail.", "The rest of the states lies in shells that aren't named, such as most elements' outer s, or in no orbital, as between the atoms. Most metals' empty p shells aren't projected on, so their neighbours' counts and shares take in part of that weight.", "These states are calculated without spin–orbit coupling, which would split Se 4p.", "The remaining notes are on the crystal's structure and ground state.", "Without a U, r²SCAN can turn an insulating sulfide or selenide with moments into a metal, as r²SCAN did GaV₄S₈ in our tests, though most such metals had no gap in HSE06 either.", "r²SCAN can give a metal moments that are too large, or that the real one lacks, and can choose the wrong order."], "caution": "The crystal's structure or ground state is in some doubt; see the notes after the results.", "values": {"filled_shells": {"Co 3d": {"electrons_per_atom": 7.7, "centre_eV": -1.65, "lower_mark_eV": -3.8, "upper_mark_eV": -0.6}, "Mn 3d": {"electrons_per_atom": 5.3, "centre_eV": -3.44, "lower_mark_eV": -4.8, "upper_mark_eV": -1.6}, "Cr 3d": {"electrons_per_atom": 4.8, "centre_eV": -2.42, "lower_mark_eV": -5.1, "upper_mark_eV": -1.1}, "Se 4p": {"electrons_per_atom": 4.6, "centre_eV": -3.28, "lower_mark_eV": -5.5, "upper_mark_eV": -1.0}}, "states_at_the_fermi_level_per_eV_per_atom": 0.32, "mean_states_per_eV_per_atom_in_ranges_from_the_fermi_level": {"−1.5 to 0 eV": 0.77, "−0.3 to 0 eV": 0.33, "0 to 0.3 eV": 0.29, "0 to 1.5 eV": 0.38}, "shares_at_the_fermi_level_percent": {"Se 4p": 58, "Cr 3d": 14, "Co 3d": 12, "Mn 3d": 10, "the rest": 6}, "states_at_the_fermi_level_per_eV_per_atom_of_its_element": {"Co 3d": 0.39, "Mn 3d": 0.31, "Cr 3d": 0.22, "Se 4p": 0.31}}, "structure": {"cell": {"a": 6.323, "c": 16.8}, "sites": [["Co", "3a", 0, 0, 0], ["Mn", "3a", 0, 0, 0.4981], ["Cr", "3a", 0, 0, 0.1892], ["Cr", "3a", 0, 0, 0.6872], ["Se", "9b", 0.003, 0.697, 0.0904], ["Se", "9b", 0.0098, 0.3556, 0.2614]], "relaxed_in": "r²SCAN", "starting_structure": "a calculated one from the Alexandria database"}, "ground_state": {"method": "r²SCAN", "program": "our DFT code", "energy_above_hull_meV_per_atom": 93, "magnetic_order": "ferromagnetic"}, "notes_on_the_results": {"notes": ["Within 1.5 eV of the Fermi level the density of states, per eV and atom and averaged over about 0.1 eV, is highest (1.02) at −0.95 eV. Within 1.5 eV of the Fermi level it is lowest (0.034) at +0.50 eV.", "The remaining notes are on the crystal's structure and ground state.", "The Co and Mn ions lie on a symmetry axis and, by a rough count from the net moment, may have their d level partly filled, and no run started from a Jahn–Teller distortion that alternates from ion to ion. So r²SCAN could have missed a gap that needs such a distortion, or an order of the orbitals or charges."]}, "run_times": {"this_property": ["Our DFT code, r²SCAN single point with density of states (10 atoms, 7×7×7 k-mesh, 13×13×13 k-mesh for the density of states, spin-polarised): 2.9 min on 16 vCPUs (AMD EPYC)."]}}